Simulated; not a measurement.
{"formula": "Ba2ZrO4", "space_group": "I4/mmm", "property": "point defect", "of": {"defect": "F on O's site", "site": ["O", "4e", 0, 0, 0.1572]}, "method": {"name": "HSE06 supercell at one k-point, with the atoms held where r²SCAN left them after a search in PBEsol, and corrected for its size", "program": "VASP 6.6.1, with our DFT code for the band gap and the permittivities, and pydefect 0.10.1 for the correction", "known_error": "Twenty donors' levels were 0.13 eV from measured ones on average, but the eight deeper than 0.1 eV were 0.3 off and the worst 1.2."}, "notes": ["A DX centre isn't ruled out, since the search has missed that deep state of charge −1 in other such donors. Only the nearest neighbours are listed, so longer bonds may be left out.", "The remaining notes are on the crystal's structure and ground state.", "The gap in r²SCAN is typically 20 to 30% too narrow, by our tests."], "caution": "Some of these results are doubtful; see the notes after them.", "structure": {"cell": {"a": 4.196, "c": 13.474}, "sites": [["Ba", "4e", 0, 0, 0.3527], ["Zr", "2a", 0, 0, 0], ["O", "4c", 0, 0.5, 0], ["O", "4e", 0, 0, 0.1572]], "relaxed_in": "r²SCAN", "starting_structure": "a calculated one from the Materials Project"}, "values": {"host_band_gap_eV": 4.6, "stable_charges": [1, 0], "further_charges_may_be_stable": true, "transition_levels": [{"charges": "+1/0", "above_valence_band_eV": 4.6, "below_conduction_band_eV": 0.0, "kind": "shallow donor"}]}, "ground_state": {"method": "r²SCAN", "program": "our DFT code", "energy_above_hull_meV_per_atom": 0, "magnetic_order": "none"}, "notes_on_the_results": {"notes": ["Charges from +1 to −1 were calculated, in a supercell of 63 atoms whose images lie 11.2 Å apart. There, at one mean-value k-point, away from Γ, VASP relaxed eight defect structures with PBEsol, and then, with r²SCAN, the best at each charge that the defect held. A relaxation stops, often at its first step in the second functional, once it is predicted to gain under 4 meV more in the first or 8 meV in the second, and that gain is counted. One that runs out of steps may have up to 50 meV left. The size correction (after Kumagai and Oba) uses a static permittivity of 20 to 44 by axis. Of two sites it is on the one that is lowest at a charge of +1, by 0.64 eV in PBEsol. Its other charges were started only there, and on another site its levels may differ.", "VASP then ran HSE06 on two of the defect's structures and on the perfect cell, with the atoms held. Those are the states that were stable in r²SCAN or might become so, and the hybrid hasn't tested any other charge. The valence-band top is the perfect cell's highest level, moved by r²SCAN's step from its k-point to the true top, and the gap of 4.6 eV is HSE06's by our DFT code.", "As the Fermi level rises through the gap, the defect's charge goes from +1 to 0. (+1/0) is shallow: no deeper state of its electron was found, and a hydrogen-like model with a calculated band mass of 0.55 free-electron masses binds it by under 0.01 eV. No negative state was found to be stable in the gap.", "Counting from the valence-band top, the study from r²SCAN's energies, in the same gap, has (+1/0) shallow, under 0.01 eV from the conduction-band bottom by a hydrogen-like model.", "At a charge of +1, it has 1 Zr at 2.36 Å and 5 Ba at 2.64 to 3.04 Å, where O had 1 Zr at 2.12 Å and 5 Ba at 2.63 to 2.97 Å.", "In HSE06 some of the charge is in a band at a charge of 0, so that state is left out.", "These further numbers aren't settled. A state at a charge of 0 isn't counted, since some of the charge is in a band. If it is counted, then by HSE06's own states, at +1 and 0, (+1/0) lies 0.34 eV inside the conduction band. The energy of so spread an electron depends on the cell. At its one k-point, the perfect crystal's lowest empty level lies 0.58 eV above the conduction-band bottom, and the electron gains up to 0.12 eV by exchange with itself.", "A shallow level's depth isn't the hybrid's own, since the model takes its mass and permittivity from the study in r²SCAN. HSE06 often makes so wide a gap too narrow, by a few tenths of an eV or, in the widest, by over 2 eV, so levels may lie further from one edge or both than is given, and one just inside the true gap may be missed."]}, "run_times": {"this_property": ["Our DFT code, r²SCAN single point (7 atoms, 72 k-points): 6 s on 4 vCPUs (AMD EPYC).", "Our DFT code, HSE06 single point with band energies (7 atoms, 75 k-points, bands at 3 k-points): 19 s on 16 vCPUs (AMD EPYC).", "Our DFT code, r²SCAN single point with band energies (7 atoms, 147 k-points, bands at 4 k-points): 6 s on 4 vCPUs (AMD EPYC).", "Our DFT code, r²SCAN DFPT Γ-point phonons, permittivity and Born charges with their ground state (7 atoms, 72 k-points, 72-point k-mesh for the density and further k-points of its own for the field's response): 48 s on 4 vCPUs (Intel Xeon Platinum 8259CL).", "pydefect, finite-size charge corrections, 9 runs: 2 to 3 s each on 4 vCPUs, summing to 23 s.", "Its runs, timed or not, include those on the perfect crystal, and the semilocal search for the defect's structures."]}}